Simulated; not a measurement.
{"series": "The ions of MnCp₂₋ₙFₙ, in the gas", "what_changes": "the number of Cp ligands that F replaces, n", "about": "These values are gathered from the members' own records, and the series may have further members that aren't given here. A pair of members is compared in the methods that have both. The methods disagree on it if two put it in opposite orders, each by more than any stated margin, and it's otherwise too close to tell if one is within that margin. Signs are counted likewise. A percentage is null where the mean size is within the margin. Agreement between methods doesn't show that they're right.", "quantities": [{"quantity": "the vertical ionisation energy, in eV", "methods_and_checks": ["Single points in PySCF, in a triple-zeta basis with diffuse functions (quadruple zeta for CCSD(T)), on ωB97X-D3(BJ) structures, with a shared spin–orbit shift and, unless the value is vertical, zero-point energy. A member may never have been made. The check that follows covers only the members that are marked as within it. On 24 measured vertical ionisation energies of transition metals' compounds (d⁰ and d¹⁰ halides and oxides, metallocenes and two carbonyls), ωB97M-V is off by a mean of 0.22 eV (2.3%), which passes the limit of 5% that was set beforehand, as do its trends."], "members": [{"member": "MnCp2", "note": "It's within the check. ωB97M-V's vertical ionisation energy is 0.64 eV (9%) below the measured value that our check had for this molecule. Either may be at fault. The methods disagree on the spin of MnCp2: the sextet is lower in PBE0-D3(BJ) and B2GP-PLYP-D3(BJ), by up to 0.29 eV. The relaxed MnCp2 is taken as the doublet in every method. Its own record has more doubts.", "ωB97M-V": 6.27, "PBE0-D3(BJ)": 5.9, "r²SCAN-D4": 5.8, "B2GP-PLYP-D3(BJ)": 5.78}, {"member": "MnCpF", "note": "In ωB97M-V, MnCpF⁺ at the neutral's structure is a mixture of spins (⟨S²⟩ is 6.58, against 6.00 for a pure quintet), and no energy is corrected for that.", "ωB97M-V": 8.44, "PBE0-D3(BJ)": 8.36, "r²SCAN-D4": 8.12, "B2GP-PLYP-D3(BJ)": 8.61, "CCSD(T)": 8.57}, {"member": "MnF2", "ωB97M-V": 11.6, "PBE0-D3(BJ)": 11.6, "r²SCAN-D4": 11.27, "B2GP-PLYP-D3(BJ)": 11.81, "CCSD(T)": 11.9}], "agreement": {"margin": 0.05, "all methods": {"on_each_member's_sign": {"agree": 3, "disagree": 0}, "on_each_pair's_order": {"agree": 3, "disagree": 0}}, "PBE0-D3(BJ) against ωB97M-V": {"on_each_member's_sign": {"agree": 3, "disagree": 0}, "on_each_pair's_order": {"agree": 3, "disagree": 0}, "mean_difference": -0.15, "mean_absolute_difference_as_percent_of_the_mean_size": 1.7, "mean_absolute_difference_in_changes_between_members_as_percent_of_their_mean_size": 6.9}, "r²SCAN-D4 against ωB97M-V": {"on_each_member's_sign": {"agree": 3, "disagree": 0}, "on_each_pair's_order": {"agree": 3, "disagree": 0}, "mean_difference": -0.373, "mean_absolute_difference_as_percent_of_the_mean_size": 4.3, "mean_absolute_difference_in_changes_between_members_as_percent_of_their_mean_size": 2.8}, "B2GP-PLYP-D3(BJ) against ωB97M-V": {"on_each_member's_sign": {"agree": 3, "disagree": 0}, "on_each_pair's_order": {"agree": 3, "disagree": 0}, "mean_difference": -0.0367, "mean_absolute_difference_as_percent_of_the_mean_size": 3.3, "mean_absolute_difference_in_changes_between_members_as_percent_of_their_mean_size": 13.1}, "CCSD(T) against ωB97M-V": {"on_each_member's_sign": {"agree": 2, "disagree": 0}, "on_each_pair's_order": {"agree": 1, "disagree": 0}, "mean_difference": 0.215, "mean_absolute_difference_as_percent_of_the_mean_size": 2.1, "mean_absolute_difference_in_changes_between_members_as_percent_of_their_mean_size": 5.4}}}, {"quantity": "the adiabatic ionisation energy, in eV", "methods_and_checks": ["Single points in PySCF, in a triple-zeta basis with diffuse functions (quadruple zeta for CCSD(T)), on ωB97X-D3(BJ) structures, with a shared spin–orbit shift and, unless the value is vertical, zero-point energy. A member may never have been made. Each ion has the lowest form that any start reached. Other isomers weren't searched for, and may lie lower. The check that follows covers only the members that are marked as within it. On 23 measured adiabatic ionisation energies of transition metals' compounds (small oxides, carbonyls, Cp compounds and three monofluorides), ωB97M-V is off by a mean of 0.22 eV (2.9%), which passes the limit of 5% that was set beforehand, as do its trends."], "members": [{"member": "MnCp2", "note": "It's within the check. The methods disagree on the spin of MnCp2: the sextet is lower in PBE0-D3(BJ) and B2GP-PLYP-D3(BJ), by up to 0.29 eV. The relaxed MnCp2 is taken as the doublet in every method.", "ωB97M-V": 6.28, "PBE0-D3(BJ)": 5.92, "r²SCAN-D4": 5.81, "B2GP-PLYP-D3(BJ)": 5.79, "CCSD(T)": 6.1}, {"member": "MnCpF", "note": "In the reference determinant of CCSD(T), MnCpF⁺ is a mixture of spins (⟨S²⟩ is 6.61, against 6.00 for a pure quintet), which makes CCSD(T) and B2GP-PLYP-D3(BJ) less sure.", "ωB97M-V": 8.21, "PBE0-D3(BJ)": 8.12, "r²SCAN-D4": 7.84, "B2GP-PLYP-D3(BJ)": 8.43, "CCSD(T)": 8.32}, {"member": "MnF2", "ωB97M-V": 11.13, "PBE0-D3(BJ)": 11.07, "r²SCAN-D4": 10.67, "B2GP-PLYP-D3(BJ)": 11.32, "CCSD(T)": 11.34}], "agreement": {"margin": 0.05, "all methods": {"on_each_member's_sign": {"agree": 3, "disagree": 0}, "on_each_pair's_order": {"agree": 3, "disagree": 0}}, "PBE0-D3(BJ) against ωB97M-V": {"on_each_member's_sign": {"agree": 3, "disagree": 0}, "on_each_pair's_order": {"agree": 3, "disagree": 0}, "mean_difference": -0.17, "mean_absolute_difference_as_percent_of_the_mean_size": 2.0, "mean_absolute_difference_in_changes_between_members_as_percent_of_their_mean_size": 6.2}, "r²SCAN-D4 against ωB97M-V": {"on_each_member's_sign": {"agree": 3, "disagree": 0}, "on_each_pair's_order": {"agree": 3, "disagree": 0}, "mean_difference": -0.433, "mean_absolute_difference_as_percent_of_the_mean_size": 5.1, "mean_absolute_difference_in_changes_between_members_as_percent_of_their_mean_size": 2.1}, "B2GP-PLYP-D3(BJ) against ωB97M-V": {"on_each_member's_sign": {"agree": 3, "disagree": 0}, "on_each_pair's_order": {"agree": 3, "disagree": 0}, "mean_difference": -0.0267, "mean_absolute_difference_as_percent_of_the_mean_size": 3.5, "mean_absolute_difference_in_changes_between_members_as_percent_of_their_mean_size": 14.6}, "CCSD(T) against ωB97M-V": {"on_each_member's_sign": {"agree": 3, "disagree": 0}, "on_each_pair's_order": {"agree": 3, "disagree": 0}, "mean_difference": 0.0467, "mean_absolute_difference_as_percent_of_the_mean_size": 2.0, "mean_absolute_difference_in_changes_between_members_as_percent_of_their_mean_size": 8.0}}}, {"quantity": "the adiabatic electron affinity, in eV", "methods_and_checks": ["Single points in PySCF, in a triple-zeta basis with diffuse functions (quadruple zeta for CCSD(T)), on ωB97X-D3(BJ) structures, with a shared spin–orbit shift and, unless the value is vertical, zero-point energy. A member may never have been made. Each ion has the lowest form that any start reached. Other isomers weren't searched for, and may lie lower. The check that follows covers only the members that are marked as within it. On 36 measured adiabatic electron affinities of transition metals' compounds (mostly oxides and carbonyls, with only two halides), ωB97M-V is off by a mean of 0.20 eV (9.8%), which passes the limit of 12% that was set beforehand, as do its trends."], "members": [{"member": "MnCp2", "note": "The methods disagree on the spin of MnCp2: the sextet is lower in PBE0-D3(BJ) and B2GP-PLYP-D3(BJ), by up to 0.29 eV. The relaxed MnCp2 is taken as the doublet in every method. ωB97M-V is 0.59 eV from CCSD(T) for this value, so the main value is unsure. Its own record has more doubts.", "ωB97M-V": 0.33, "PBE0-D3(BJ)": 0.42, "r²SCAN-D4": 0.72, "B2GP-PLYP-D3(BJ)": 1.32, "CCSD(T)": 0.92}, {"member": "MnCpF", "note": "The methods disagree on the spin of MnCpF⁻: the quintet is lower in ωB97M-V, by up to 0.31 eV. The relaxed MnCpF⁻ is taken as the septet in every method. In ωB97M-V the relaxed MnCpF⁻ is 0.19 eV higher than at the neutral's structure, so it isn't that method's lowest form.", "ωB97M-V": 0.15, "PBE0-D3(BJ)": 0.27, "r²SCAN-D4": 0.33, "B2GP-PLYP-D3(BJ)": 0.28, "CCSD(T)": 0.28}, {"member": "MnF2", "note": "In the reference determinant of CCSD(T), MnF2⁻ is a mixture of spins (⟨S²⟩ is 6.52, against 6.00 for a pure quintet), which makes CCSD(T) and B2GP-PLYP-D3(BJ) less sure.", "ωB97M-V": 1.24, "PBE0-D3(BJ)": 0.97, "r²SCAN-D4": 0.99, "B2GP-PLYP-D3(BJ)": 0.94, "CCSD(T)": 1.0}], "agreement": {"margin": 0.05, "all methods": {"on_each_member's_sign": {"agree": 3, "disagree": 0}, "on_each_pair's_order": {"agree": 2, "disagree": 1}}, "PBE0-D3(BJ) against ωB97M-V": {"on_each_member's_sign": {"agree": 3, "disagree": 0}, "on_each_pair's_order": {"agree": 3, "disagree": 0}, "mean_difference": -0.02, "mean_absolute_difference_as_percent_of_the_mean_size": 27.9, "mean_absolute_difference_in_changes_between_members_as_percent_of_their_mean_size": 35.8}, "r²SCAN-D4 against ωB97M-V": {"on_each_member's_sign": {"agree": 3, "disagree": 0}, "on_each_pair's_order": {"agree": 3, "disagree": 0}, "mean_difference": 0.107, "mean_absolute_difference_as_percent_of_the_mean_size": 47.7, "mean_absolute_difference_in_changes_between_members_as_percent_of_their_mean_size": 58.7}, "B2GP-PLYP-D3(BJ) against ωB97M-V": {"on_each_member's_sign": {"agree": 3, "disagree": 0}, "on_each_pair's_order": {"agree": 2, "disagree": 1}, "mean_difference": 0.273, "mean_absolute_difference_as_percent_of_the_mean_size": 82.6, "mean_absolute_difference_in_changes_between_members_as_percent_of_their_mean_size": 118.3}, "CCSD(T) against ωB97M-V": {"on_each_member's_sign": {"agree": 3, "disagree": 0}, "on_each_pair's_order": {"agree": 3, "disagree": 0}, "mean_difference": 0.16, "mean_absolute_difference_as_percent_of_the_mean_size": 55.8, "mean_absolute_difference_in_changes_between_members_as_percent_of_their_mean_size": 76.1}}}, {"quantity": "the peak of the total cross section for ionisation by electrons, in Å²", "methods_and_checks": ["The binary-encounter-Bethe (BEB) model, on PySCF's Hartree–Fock orbitals with its threshold moved to DFT's ionisation energy, or on G₀W₀'s levels from ωB97X-D3(BJ). Both have core potentials beyond Ne. On 1 measured peak cross section of a transition metal's compound, BEB on Hartree–Fock's levels is off by 0.30 Å² (2.0%), but that is too few to judge."], "members": [{"member": "MnCp2", "note": "The methods disagree on the spin of MnCp2: the sextet is lower in PBE0-D3(BJ) and B2GP-PLYP-D3(BJ), by up to 0.29 eV. The relaxed MnCp2 is taken as the doublet in every method.", "BEB on Hartree–Fock's levels": 24.7, "BEB on G₀W₀'s levels": 29.3}, {"member": "MnCpF", "BEB on Hartree–Fock's levels": 14.1, "BEB on G₀W₀'s levels": 16.0}, {"member": "MnF2", "BEB on Hartree–Fock's levels": 5.0, "BEB on G₀W₀'s levels": 6.07}], "agreement": {"BEB on G₀W₀'s levels against BEB on Hartree–Fock's levels": {"on_each_member's_sign": {"agree": 3, "disagree": 0}, "on_each_pair's_order": {"agree": 3, "disagree": 0}, "mean_difference": 2.52, "mean_absolute_difference_as_percent_of_the_mean_size": 17.3, "mean_absolute_difference_in_changes_between_members_as_percent_of_their_mean_size": 17.9}}}, {"quantity": "the mean static electronic polarisability, in Å³", "methods_and_checks": ["ωB97M-V without its VV10 term, in PySCF, with all electrons in x2c-TZVPPall and diffuse functions. The polarisability is the electronic part alone, from the dipole in small static fields. The check that follows covers only the members that are marked as within it. On 16 measured polarisabilities (of hydrides, halides, three metallocenes and OsO4), ωB97M-V is off by a mean of 0.31 Å³ (3.6%), which passes the limit of 6% that was set beforehand, as do its trends."], "members": [{"member": "MnCp2", "note": "The methods disagree on the spin of MnCp2: the sextet is lower in PBE0-D3(BJ) and B2GP-PLYP-D3(BJ), by up to 0.29 eV. The relaxed MnCp2 is taken as the doublet in every method.", "ωB97M-V": 18.4}, {"member": "MnCpF", "ωB97M-V": 11.3}, {"member": "MnF2", "ωB97M-V": 3.69}]}]}